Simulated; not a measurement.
{"formula": "Y2MoO6", "space_group": "C2/c", "property": "core-level shift in X-ray photoemission", "of": {"line": "O 1s", "reference": "IrO₂, in space group 136"}, "method": {"name": "r²SCAN without spin–orbit coupling, with a core electron taken out of one atom in a supercell of 72 atoms, and the valence electrons relaxed (ΔSCF). Our own script subtracts the reference crystal's result", "program": "VASP 6.6.1, with our DFT code and pydefect 0.10.1 for a charged supercell's images", "known_error": "In our tests on 16 lines of oxides with a gap, 11 shifts were 0.4 to 1.5 eV above the measured ones, by 1.1 on average, and the others, which were Ti's and those of the narrow-gap Bi₂O₂Se, were up to 0.8 below them."}, "notes": ["The hole leaves the supercell charged. The screening part includes a correction of +0.49 eV for its periodic images, with the electrons' permittivity of 4.2 to 4.5 that our DFT code gives in r²SCAN.", "Counted from the valence band's top, as the known error's measurements of such crystals are too, a shift tells as much of that top as of the atom's charge. Counted from the Fermi level, as most spectra are, the line would lie higher by up to that top's real distance from the conduction band. The top is r²SCAN's, whose error differs between kinds of state, so a small shift between two crystals with unlike tops may be the functional's.", "The sites of O are numbered as the structure lists them, and a value without a site is the mean over its atoms.", "A positive shift is a higher binding energy than the reference's. The initial-state part is from the level's depth in the ground state, and the screening part is positive where the hole is screened less well than in the reference. Satellites, vibrations and surfaces are left out.", "The level's depth is from the crystal's own cell, and the screening part from two runs of the supercell with the same settings, with the hole and without. There the hole's atom is a species of its own, and the others may have softer PAW files.", "The reference was calculated at its measured structure.", "The remaining notes are on the crystal's structure and ground state.", "The gap in r²SCAN is typically 20 to 30% too narrow, by our tests."], "values": {"binding_energy_from_the_valence_band_top_eV": 528.52, "binding_energy_shift_eV": -1.48, "initial_state_part_eV": -2.84, "screening_part_eV": 1.36, "binding_energy_from_the_valence_band_top_by_site_eV": {"O1": 527.82, "O2": 529.25, "O3": 527.45, "O4": 529.01, "O5": 528.73, "O6": 528.9}, "binding_energy_shift_by_site_eV": {"O1": -2.18, "O2": -0.75, "O3": -2.55, "O4": -0.99, "O5": -1.27, "O6": -1.1}, "initial_state_part_by_site_eV": {"O1": -3.72, "O2": -2.03, "O3": -4.19, "O4": -2.22, "O5": -2.54, "O6": -2.3}, "screening_part_by_site_eV": {"O1": 1.54, "O2": 1.28, "O3": 1.64, "O4": 1.23, "O5": 1.27, "O6": 1.2}, "counted_from": "the valence band's top", "reference_counted_from": "the Fermi level"}, "structure": {"cell": {"a": 16.382, "b": 11.033, "c": 5.353, "beta": 108.42}, "sites": [["Y", "4e", 0, 0.1076, 0.25], ["Y", "4e", 0, 0.6359, 0.25], ["Y", "8f", 0.1679, 0.1162, 0.8788], ["Mo", "8f", 0.1544, 0.3594, 0.4398], ["O", "8f", 0.0722, 0.2356, 0.5835], ["O", "8f", 0.08, 0.4683, 0.4872], ["O", "8f", 0.0917, 0.0187, 0.0784], ["O", "8f", 0.1061, 0.2799, 0.1339], ["O", "8f", 0.2279, 0.2963, 0.7411], ["O", "8f", 0.2354, 0.448, 0.3642]], "relaxed_in": "r²SCAN", "starting_structure": "a measured one from the Crystallography Open Database"}, "ground_state": {"method": "r²SCAN", "program": "our DFT code", "energy_above_hull_meV_per_atom": 0, "magnetic_order": "none"}, "run_times": {"this_property": ["Our DFT code, r²SCAN DFPT permittivity and Born charges with their ground state (36 atoms, 45 k-points, 45-point k-mesh for the density and further k-points of its own for the field's response): 26 s on 16 vCPUs (AMD EPYC).", "pydefect, image-charge correction: 1 s on 4 vCPUs (AMD EPYC).", "Its runs, timed or not, include those on its reference."]}}